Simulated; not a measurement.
{"formula": "Y3Si2O6Cl5", "space_group": "C2/m", "property": "band gap under pressure", "method": {"name": "r²SCAN, from cells of slightly less and more volume with the shape and atoms relaxed, at 0 K", "program": "dft", "known_error": "In our tests of r²SCAN on nine mostly stiff crystals without moments, the gap's dE/d ln V was on average 1.0 eV from the measured one and its dE/dP 7 meV per GPa, though a soft crystal's error per GPa can be many times that."}, "notes": ["The remaining notes are on the crystal's structure and ground state.", "The gap in r²SCAN is typically 20 to 30% too narrow, by our tests."], "caution": "Some of these results are doubtful; see the notes after them.", "structure": {"cell": {"a": 10.576, "b": 10.384, "c": 11.619, "beta": 103.26}, "sites": [["Y", "4e", 0.25, 0.25, 0], ["Y", "8j", 0.1671, 0.2487, 0.67], ["Si", "8j", 0.0364, 0.1452, 0.1444], ["O", "4g", 0, 0.1399, 0], ["O", "4i", 0.0483, 0, 0.1956], ["O", "8j", 0.0874, 0.2194, 0.8284], ["O", "8j", 0.1744, 0.2183, 0.1716], ["Cl", "4i", 0.2218, 0, 0.6656], ["Cl", "4i", 0.3131, 0, 0.003], ["Cl", "4i", 0.3773, 0, 0.3578], ["Cl", "8j", 0.1055, 0.2201, 0.4205]], "relaxed_in": "r²SCAN", "starting_structure": "a measured one from the Crystallography Open Database"}, "values": {"gap_slope_with_pressure_meV_per_GPa": null, "gap_slope_with_log_volume_eV": null, "least_direct_gap_slope_with_log_volume_eV": null, "hydrostatic_bulk_modulus_GPa": 58.0}, "ground_state": {"method": "r²SCAN", "program": "dft", "energy_above_hull_meV_per_atom": 2, "band_gap_eV": 5.15, "magnetic_order": "none"}, "notes_on_the_results": {"notes": ["With 2% less and more volume (steps of 0.02 in ln V), and the shape and atoms relaxed, the pressure changes by +1.18 and −1.13 GPa, which is a bulk modulus of 58.0 GPa. Each 1% of volume changes a by 0.20%, b by 0.45% and c by 0.33%, and the angles too.", "The r²SCAN gap changes by +47 meV when squeezed and by −63 meV when stretched. Those make no single slope. The squeezed side alone gives a dE/d ln V of −2.37 eV and the stretched side −3.17, and neither counts as a result.", "The least direct gap changes by +57 meV when squeezed and by −82 meV when stretched. Those make no single slope. The squeezed side alone gives a dE/d ln V of −2.85 eV and the stretched side −4.11, and neither counts as a result."]}, "run_times": {"this_property": ["r²SCAN relaxation in a fixed cell, 9 runs (32 atoms, 72 k-points): from 15 s (1 step) to 48 s (6 steps) on 16 vCPUs (AMD EPYC), summing to 5.1 min.", "r²SCAN single point with band energies, 3 runs (32 atoms, 18 k-points, bands at 32 k-points): 14 to 17 s each on 16 vCPUs (AMD EPYC), summing to 47 s.", "Together these used 94 vCPU-minutes."]}}